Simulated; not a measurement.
{"formula": "YScMg4Zn2", "space_group": "P-4m2", "property": "plasma frequency and Fermi velocity", "method": {"name": "r²SCAN", "program": "The DFT code and BoltzTraP2 26.3.1", "known_error": "In our tests on 28 metals, its plasma frequencies missed the measured ones by 13% in the median and were mostly too high, most of all in the magnets Fe and FeSn, at 1.7 and 2.6 times the measured."}, "notes": ["BoltzTraP2 interpolated the bands from 5410 irreducible k-points. The sums over the Fermi surface are at 300 K, without spin–orbit coupling. The plasma frequency is Drude's, unscreened. All electrons are taken to have one mean free path λ, which isn't calculated. Correlations that make electrons heavier are left out."], "values": {"plasma_frequency_eV": 4.59, "rms_fermi_velocity_1e5_m_per_s": 6.29, "resistivity_times_mean_free_path_1e-16_ohm_m2": 15.2, "lowest_plasma_frequency_eV": 4.57, "highest_plasma_frequency_eV": 4.61, "resistivity_times_mean_free_path_along_best_axis_1e-16_ohm_m2": 15.2, "resistivity_times_mean_free_path_along_worst_axis_1e-16_ohm_m2": 15.3}, "structure": {"cell": {"a": 4.882, "c": 6.928}, "sites": [["Y", "1a", 0, 0, 0], ["Sc", "1c", 0.5, 0.5, 0.5], ["Mg", "1b", 0.5, 0.5, 0], ["Mg", "1d", 0, 0, 0.5], ["Mg", "2g", 0, 0.5, 0.2638], ["Zn", "2g", 0, 0.5, 0.7359]], "relaxed_in": "r²SCAN", "starting_structure": "a calculated one from the Open Quantum Materials Database"}, "ground_state": {"method": "r²SCAN", "program": "dft", "energy_above_hull_meV_per_atom": 61, "magnetic_order": "none"}, "notes_on_the_results": {"notes": ["The plasma frequency is 4.61 eV in the ab plane and 4.57 along c, with a root mean square of 4.59. On their own k-mesh, these sums have 0.42 states per eV and atom at the Fermi level.", "The resistivity times λ is 15.2 × 10⁻¹⁶ Ω m² in the ab plane and 15.3 along c, with a harmonic mean of 15.2."]}, "run_times": {"this_property": ["r²SCAN single point with band energies, 2 runs (8 atoms, 256 k-points): 20 s (bands at 60 k-points) and 20 s (bands at 129 k-points) on 4 vCPUs (AMD EPYC).", "r²SCAN single point with band energies, 10 runs (8 atoms, 256 k-points): from 10 s (bands at 320 k-points) to 54 s (bands at 2,705 k-points) on 16 vCPUs (AMD EPYC), summing to 3.8 min.", "BoltzTraP2, band interpolation and Boltzmann transport, 5 runs (8 atoms): from 3 s (3 bands, 60 irreducible k-points) to 30 s (4 bands, 1,995 irreducible k-points) on 4 vCPUs (AMD EPYC), summing to 45 s.", "BoltzTraP2, band interpolation and Boltzmann transport (8 atoms, 5 bands, 5,410 irreducible k-points): 2.6 min on 32 vCPUs (AMD EPYC).", "Together these used 2.5 vCPU-hours."]}}